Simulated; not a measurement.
{"formula": "AgIn2Ga2", "space_group": "P4/mbm", "property": "electric field gradients and quadrupole couplings", "method": {"name": "r²SCAN", "program": "dft", "known_error": "In our tests on 74 crystals, 83 quadrupole couplings of various elements lay typically 10% from the measured ones, and within 25% four times in five, though small ones can be far off."}, "notes": ["The gradients are for atoms at rest. Vzz is the tensor's principal value of largest size. A coupling is the size of eQVzz/h, for the isotope's tabulated quadrupole moment Q (Stone, IAEA, INDC(NDS)-0833, 2021).", "Spin–orbit coupling is left out, which can move the gradients at and beside In. In our tests it moved some heavy elements' by next to nothing, and Bi's in Bi₂Se₃ by over half."], "caution": "Some of these results are doubtful; see the notes after them.", "values": {"sites": {"Ag": {"Vzz_1e21_V_per_m2": 6.12, "asymmetry": 0.0}, "In": {"Vzz_1e21_V_per_m2": 6.22, "asymmetry": 0.58, "isotope": "115In", "quadrupole_coupling_size_MHz": 116, "highest_NQR_line_MHz": 18.8}, "Ga": {"Vzz_1e21_V_per_m2": 2.95, "asymmetry": 0.28, "Vzz_axis": "along c", "isotope": "69Ga", "quadrupole_coupling_size_MHz": 12.2, "highest_NQR_line_MHz": 6.18}}}, "structure": {"cell": {"a": 6.947, "c": 4.428}, "sites": [["Ag", "2a", 0, 0, 0], ["In", "4h", 0.1768, 0.6768, 0.5], ["Ga", "4g", 0.3666, 0.8666, 0]], "relaxed_in": "r²SCAN", "starting_structure": "a calculated one from the Alexandria database"}, "ground_state": {"method": "r²SCAN", "program": "dft", "energy_above_hull_meV_per_atom": 123, "magnetic_order": "none"}, "notes_on_the_results": {"notes": ["By Löwdin's projections, Ga's p orbital along the axis of Vzz holds 0.68 electrons, and the two across it 0.74 each on average. These counts move charge from anions to cations, so they compare only between sites with like neighbours, and to about 0.03 electron. In our tests an imbalance of under 0.2 electron followed the gradient poorly.", "At Ag and In, a coarser mesh of k-points may change the gradient by up to a quarter, or by 0.04 × 10²¹ V/m² where it is small."]}, "run_times": {"this_property": ["r²SCAN single point with electric field gradients, 2 runs (10 atoms): 8 s (882 k-points) and 18 s (1,944 k-points) on 16 vCPUs (Intel Xeon).", "r²SCAN single point (10 atoms, 400 k-points): 35 s on 4 vCPUs (Intel Xeon).", "Together these used 9.3 vCPU-minutes."]}}